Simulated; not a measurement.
{"material": "amorphous Ge₀.₉Zr₀.₁O₂ on monolayer WSe₂", "family": "amorphous insulators on monolayer channels", "design": {"channel": "WSe2", "host": "Ge", "guest": "Zr", "share": 0.1, "nitrogen": 0}, "what": "one periodic stack of amorphous Ge₀.₉Zr₀.₁O₂ and monolayer WSe₂, with two interfaces", "formula": "W12Zr4Ge40H8O92Se24", "method": "A stack is periodic, with one perfect trigonal prismatic sheet of 12 formula units between the two faces of a film of the insulator. The film was melted and quenched alone by the learned potential PET-MAD, with every mass set to 25 u, and four hydrogens on each face, which extra anions balance (two H₂O in an oxide). Restraints kept it within 21 Å, the anions apart, and each hydrogen on an anion near its face. That potential, with D3's dispersion, laid the sheet on the film and set the stack's height. Then r²SCAN+rVV10 relaxed its atoms for up to about eight steps at Γ, and r²SCAN at one other k-point lined up the sheet and the film's middle by the potentials at their atoms. The insulator's edges are medians over 6 cells of the glass alone, which PET-MAD quenched and r²SCAN relaxed. They are from PBE0 with 1/ε∞ of exact exchange, in one snapshot of PET-MAD's zero-point and 300 K vibrations. The sheet is cut from the 2H crystal, as r²SCAN+rVV10 relaxes that. Its edges are the free sheet's in HSE06, each moved as spin–orbit coupling moves r²SCAN's. The code is our DFT code, but for the crystal, the spin–orbit shifts and the glass's ε∞, which are VASP's.", "check_against_measurements": {"summary": "This method failed its check, against 20 barriers for holes by photoemission on MoS₂ and WS₂ of one or more layers. A change of insulator was 1.31 eV off (root mean square), where 0.5 was allowed and predicting no change gives 1.28. The values were 1.0 eV off, and the worst, one each of TiO₂ and ZnO, 2.5 eV. Three changes of channel on silica were 0.95 eV off, against 0.57. Six conduction edges by internal photoemission were from 0.4 eV too low to 1.4 eV too high. These figures are from before hydrogen was tethered to the anions in the melt. The channel's gap, which the barrier for electrons subtracts, is unchecked, as are the density, the permittivity and the bonds.", "properties": {}}, "caveats": ["The barriers rest on the dipoles of the film's faces, which the potential and the assumed amount of hydrogen set, and the standard errors leave that out. The potential feels no long-range field, and nothing keeps a film unpolarised. So a stack's barriers are for the film's middle, between faces whose own can differ by 2 eV. An insulator that is grown on a sheet may meet it quite differently, and its screening of the sheet's gap isn't included.", "A stack has a gap if r²SCAN gives it over 0.3 eV at its one k-point. The others are averaged in, and the mean is unsound if they are the majority.", "By our own rule, a cell is partly crystallised if its cations' strongest Bragg peak is over half a perfect crystal's. Glassy ones have 0.15 to 0.4 of it, and some lie between.", "The hybrid's gaps of these glasses can miss those of real films by about 2 eV either way. Silica's is 9.9 eV against a measured 8.9 (Afanas'ev and Stesmans, 2000).", "The quick quench leaves defects in some films, such as molecules of water, or silicon with under four anions."], "this_stack": {"electron_barrier_ev": -0.331, "hole_barrier_ev": 5.092, "r2scan_gap_at_one_k_point_ev": 0.545}, "mean_of_all_stacks": {"electron_barrier_ev": 0.016, "hole_barrier_ev": 4.746, "percent_with_a_gap": 100.0}, "partly_crystallised": false, "strongest_bragg_peak_of_the_cations": 0.159, "closest_pair_across_without_hydrogen": {"atoms": "Se–O", "angstrom": 3.0}, "hydrogens_on_no_anion": 0, "quench_ps": 14.4, "structure_from_learned_potential": {"lattice_angstrom": [[11.424, 0.0, 0.0], [-5.712, 9.894, 0.0], [0.0, 0.0, 26.994]], "sites_fractional": [["W", 0.1836, 0.7117, 0.0454], ["Se", 0.8506, 0.379, 0.9841], ["Se", 0.8509, 0.3796, 0.1075], ["W", 0.3506, 0.0462, 0.0456], ["Se", 0.0167, 0.712, 0.9839], ["Se", 0.0176, 0.7124, 0.1071], ["W", 0.1837, 0.2133, 0.0458], ["Se", 0.8493, 0.878, 0.9847], ["Se", 0.851, 0.8801, 0.1073], ["W", 0.3509, 0.5468, 0.0461], ["Se", 0.0175, 0.2127, 0.984], ["Se", 0.0171, 0.2129, 0.1073], ["W", 0.5175, 0.8791, 0.0456], ["Se", 0.1845, 0.5454, 0.9838], ["Se", 0.1838, 0.5464, 0.1076], ["W", 0.5174, 0.3798, 0.0464], ["Se", 0.1832, 0.0458, 0.9842], ["Se", 0.1835, 0.0457, 0.1071], ["W", 0.6835, 0.712, 0.0463], ["Se", 0.3515, 0.3808, 0.9849], ["Se", 0.3498, 0.3794, 0.1077], ["W", 0.8511, 0.0466, 0.0457], ["Se", 0.5182, 0.7127, 0.9842], ["Se", 0.5176, 0.7134, 0.1074], ["W", 0.6836, 0.2136, 0.046], ["Se", 0.351, 0.8796, 0.9838], ["Se", 0.3502, 0.8788, 0.107], ["W", 0.8506, 0.5456, 0.0458], ["Se", 0.5169, 0.2141, 0.9847], ["Se", 0.5163, 0.212, 0.1078], ["W", 0.0167, 0.8785, 0.0457], ["Se", 0.6836, 0.5461, 0.9844], ["Se", 0.6845, 0.5457, 0.1077], ["W", 0.0179, 0.3797, 0.0458], ["Se", 0.685, 0.0474, 0.9849], ["Se", 0.6839, 0.0467, 0.1069], ["O", 0.8686, 0.1112, 0.6543], ["O", 0.9973, 0.2279, 0.5699], ["Ge", 0.7331, 0.1198, 0.7803], ["Ge", 0.2617, 0.3159, 0.8302], ["O", 0.0654, 0.1392, 0.7074], ["Ge", 0.1966, 0.8306, 0.4662], ["O", 0.244, 0.4885, 0.4178], ["O", 0.7317, 0.216, 0.8297], ["O", 0.5287, 0.5123, 0.6859], ["O", 0.1691, 0.6552, 0.6281], ["Ge", 0.1811, 0.0943, 0.6778], ["Ge", 0.7044, 0.0702, 0.6707], ["Ge", 0.9928, 0.4548, 0.7308], ["O", 0.3222, 0.2836, 0.6825], ["Ge", 0.0641, 0.1607, 0.2849], ["O", 0.159, 0.3868, 0.6534], ["O", 0.5855, 0.9517, 0.7843], ["O", 0.9511, 0.4625, 0.5691], ["O", 0.5347, 0.5852, 0.8577], ["O", 0.9084, 0.4936, 0.7746], ["O", 0.0047, 0.8743, 0.2179], ["O", 0.457, 0.0409, 0.3373], ["O", 0.695, 0.9358, 0.2138], ["O", 0.5012, 0.1423, 0.5013], ["O", 0.9825, 0.1137, 0.227], ["Ge", 0.3566, 0.0472, 0.5385], ["O", 0.5625, 0.2706, 0.6791], ["Ge", 0.9331, 0.8179, 0.6232], ["O", 0.9632, 0.9114, 0.5685], ["O", 0.8728, 0.8091, 0.3983], ["O", 0.4043, 0.4397, 0.5983], ["O", 0.0016, 0.2607, 0.3112], ["Ge", 0.6874, 0.6648, 0.6885], ["Ge", 0.6479, 0.5946, 0.2574], ["Ge", 0.9937, 0.5624, 0.6224], ["O", 0.3225, 0.8381, 0.7024], ["O", 0.9248, 0.4422, 0.6709], ["O", 0.9598, 0.0068, 0.4766], ["Ge", 0.5473, 0.8862, 0.248], ["O", 0.728, 0.4283, 0.483], ["O", 0.9306, 0.6675, 0.6068], ["O", 0.4317, 0.7235, 0.2277], ["O", 0.132, 0.1449, 0.6175], ["Ge", 0.9122, 0.8423, 0.463], ["O", 0.6503, 0.5385, 0.4097], ["O", 0.0746, 0.7991, 0.7595], ["O", 0.3992, 0.5978, 0.3238], ["O", 0.0444, 0.0073, 0.3097], ["O", 0.6879, 0.7605, 0.7413], ["O", 0.5183, 0.3971, 0.3257], ["O", 0.3936, 0.1706, 0.2597], ["O", 0.76, 0.7122, 0.4909], ["O", 0.3288, 0.9159, 0.801], ["Zr", 0.0722, 0.0902, 0.5389], ["Ge", 0.3476, 0.4471, 0.6592], ["O", 0.4321, 0.6878, 0.7756], ["Ge", 0.2598, 0.6702, 0.6823], ["O", 0.9822, 0.3076, 0.7536], ["Ge", 0.7108, 0.7046, 0.3783], ["Ge", 0.0087, 0.1729, 0.7622], ["O", 0.2382, 0.2862, 0.2852], ["O", 0.5114, 0.2127, 0.7853], ["Ge", 0.6237, 0.3922, 0.3722], ["Ge", 0.3761, 0.4536, 0.5378], ["O", 0.5999, 0.8986, 0.6863], ["Ge", 0.8624, 0.5357, 0.2941], ["O", 0.1575, 0.6694, 0.4451], ["O", 0.5067, 0.4622, 0.5017], ["O", 0.5976, 0.7545, 0.3982], ["O", 0.1957, 0.4848, 0.2505], ["O", 0.2991, 0.1581, 0.3605], ["Ge", 0.655, 0.2796, 0.5203], ["O", 0.9432, 0.4571, 0.2669], ["Ge", 0.3635, 0.2574, 0.3071], ["Ge", 0.4058, 0.6155, 0.8362], ["O", 0.1616, 0.5784, 0.7329], ["Zr", 0.4613, 0.9188, 0.8497], ["O", 0.5876, 0.8862, 0.3106], ["O", 0.7854, 0.4474, 0.3497], ["O", 0.7303, 0.5019, 0.2525], ["Ge", 0.246, 0.8994, 0.7455], ["O", 0.8439, 0.0539, 0.7799], ["O", 0.7686, 0.2196, 0.5195], ["Ge", 0.0512, 0.8712, 0.2797], ["O", 0.3012, 0.2493, 0.8821], ["O", 0.7623, 0.7727, 0.6371], ["O", 0.7169, 0.1717, 0.7215], ["O", 0.9169, 0.0257, 0.8912], ["O", 0.4779, 0.9885, 0.2361], ["O", 0.4908, 0.094, 0.8808], ["O", 0.0689, 0.9165, 0.6639], ["O", 0.2544, 0.4618, 0.8448], ["O", 0.4743, 0.5045, 0.2418], ["Ge", 0.584, 0.2341, 0.8426], ["O", 0.2129, 0.8897, 0.281], ["Ge", 0.934, 0.3224, 0.5393], ["O", 0.5474, 0.2448, 0.4072], ["O", 0.6894, 0.6819, 0.3149], ["Ge", 0.3968, 0.0951, 0.3875], ["Ge", 0.5727, 0.8183, 0.7446], ["O", 0.2267, 0.3173, 0.507], ["Ge", 0.6466, 0.5319, 0.8367], ["O", 0.6424, 0.9589, 0.8807], ["Ge", 0.0676, 0.4335, 0.2959], ["O", 0.9539, 0.7103, 0.3069], ["O", 0.1053, 0.5471, 0.3453], ["O", 0.3213, 0.5675, 0.5187], ["O", 0.3871, 0.0839, 0.6018], ["Ge", 0.4909, 0.7574, 0.3525], ["O", 0.6302, 0.3301, 0.5783], ["O", 0.6382, 0.1091, 0.6199], ["O", 0.0226, 0.379, 0.4831], ["O", 0.3665, 0.3605, 0.7805], ["O", 0.362, 0.7713, 0.3803], ["Ge", 0.0364, 0.2214, 0.6382], ["O", 0.2877, 0.9647, 0.4244], ["Zr", 0.8873, 0.6529, 0.7717], ["Ge", 0.1944, 0.4436, 0.4794], ["O", 0.6477, 0.4937, 0.7735], ["Ge", 0.3695, 0.5703, 0.2601], ["O", 0.2354, 0.0874, 0.5215], ["O", 0.3857, 0.7284, 0.8735], ["O", 0.3792, 0.618, 0.6714], ["O", 0.8216, 0.6406, 0.7029], ["O", 0.0335, 0.7985, 0.4757], ["O", 0.8137, 0.663, 0.8391], ["Zr", 0.49, 0.3296, 0.7351], ["O", 0.2905, 0.8762, 0.5211], ["Ge", 0.2164, 0.6172, 0.3952], ["O", 0.624, 0.3883, 0.8713], ["Ge", 0.5523, 0.2011, 0.6233], ["O", 0.1001, 0.1815, 0.8145], ["O", 0.2799, 0.0622, 0.7216], ["Ge", 0.3812, 0.0184, 0.2788], ["Ge", 0.6689, 0.5411, 0.4799], ["O", 0.7337, 0.7223, 0.2132], ["H", 0.7791, 0.0126, 0.2257], ["H", 0.907, 0.8109, 0.2134], ["H", 0.7129, 0.7961, 0.2129], ["H", 0.9943, 0.0404, 0.2139], ["H", 0.8228, 0.9708, 0.8815], ["H", 0.9655, 0.069, 0.8612], ["H", 0.7049, 0.0543, 0.8837], ["H", 0.2443, 0.1524, 0.8823]]}, "structure_after_r2scan": {"lattice_angstrom": [[11.424, 0.0, 0.0], [-5.712, 9.894, 0.0], [0.0, 0.0, 26.994]], "sites_fractional": [["W", 0.2126, 0.7405, 0.0469], ["Se", 0.8792, 0.4079, 0.9851], ["Se", 0.88, 0.4085, 0.1093], ["W", 0.38, 0.0747, 0.0471], ["Se", 0.0457, 0.7411, 0.9852], ["Se", 0.0463, 0.7402, 0.109], ["W", 0.213, 0.2417, 0.0472], ["Se", 0.8785, 0.9063, 0.9863], ["Se", 0.8796, 0.9082, 0.1093], ["W", 0.3794, 0.5749, 0.0473], ["Se", 0.0464, 0.2413, 0.9852], ["Se", 0.0471, 0.2425, 0.109], ["W", 0.5469, 0.9079, 0.0471], ["Se", 0.2127, 0.5739, 0.985], ["Se", 0.2125, 0.5746, 0.1091], ["W", 0.5454, 0.4076, 0.0475], ["Se", 0.2122, 0.0739, 0.9856], ["Se", 0.2132, 0.0747, 0.1091], ["W", 0.7121, 0.7403, 0.0479], ["Se", 0.3797, 0.4088, 0.9854], ["Se", 0.3788, 0.408, 0.1093], ["W", 0.8807, 0.0754, 0.0475], ["Se", 0.5469, 0.7411, 0.9853], ["Se", 0.5456, 0.7411, 0.1091], ["W", 0.7127, 0.2429, 0.0476], ["Se", 0.3802, 0.9076, 0.985], ["Se", 0.3794, 0.9073, 0.1086], ["W", 0.8795, 0.5743, 0.0471], ["Se", 0.5461, 0.2424, 0.9856], ["Se", 0.5452, 0.2409, 0.1095], ["W", 0.046, 0.9071, 0.0476], ["Se", 0.712, 0.5744, 0.9854], ["Se", 0.7125, 0.5729, 0.1091], ["W", 0.0462, 0.408, 0.0472], ["Se", 0.7146, 0.0769, 0.9863], ["Se", 0.7132, 0.0763, 0.1087], ["O", 0.8577, 0.1012, 0.6541], ["O", 0.9878, 0.2179, 0.5706], ["Ge", 0.7201, 0.1073, 0.7826], ["Ge", 0.2556, 0.3088, 0.8284], ["O", 0.0564, 0.1307, 0.707], ["Ge", 0.1908, 0.823, 0.4659], ["O", 0.2319, 0.4772, 0.417], ["O", 0.7167, 0.2063, 0.8301], ["O", 0.5203, 0.5049, 0.685], ["O", 0.1587, 0.648, 0.6289], ["Ge", 0.1734, 0.0852, 0.6776], ["Ge", 0.6948, 0.061, 0.6725], ["Ge", 0.9833, 0.4462, 0.7312], ["O", 0.3154, 0.2732, 0.6802], ["Ge", 0.0596, 0.1553, 0.2821], ["O", 0.1507, 0.3771, 0.6526], ["O", 0.576, 0.9384, 0.7873], ["O", 0.9421, 0.4527, 0.5695], ["O", 0.5241, 0.5805, 0.8554], ["O", 0.8963, 0.4841, 0.7741], ["O", 0.011, 0.8719, 0.2161], ["O", 0.4513, 0.0349, 0.3376], ["O", 0.6885, 0.93, 0.2121], ["O", 0.4915, 0.1344, 0.5021], ["O", 0.9836, 0.1144, 0.2236], ["Ge", 0.3474, 0.0384, 0.5395], ["O", 0.5557, 0.2631, 0.6803], ["Ge", 0.9228, 0.8065, 0.6239], ["O", 0.9536, 0.8996, 0.5687], ["O", 0.8651, 0.8015, 0.3978], ["O", 0.3951, 0.4311, 0.5974], ["O", 0.9946, 0.2533, 0.3088], ["Ge", 0.6787, 0.6566, 0.6891], ["Ge", 0.6447, 0.5915, 0.2547], ["Ge", 0.9838, 0.5525, 0.623], ["O", 0.3166, 0.8299, 0.7026], ["O", 0.9152, 0.4314, 0.671], ["O", 0.9507, 0.9968, 0.4772], ["Ge", 0.5414, 0.8795, 0.2463], ["O", 0.7178, 0.419, 0.4839], ["O", 0.9211, 0.6571, 0.6061], ["O", 0.4254, 0.7166, 0.2268], ["O", 0.121, 0.1337, 0.6176], ["Ge", 0.9047, 0.8336, 0.4623], ["O", 0.6437, 0.5297, 0.4093], ["O", 0.069, 0.79, 0.759], ["O", 0.3888, 0.5882, 0.3226], ["O", 0.0406, 0.0029, 0.3078], ["O", 0.6815, 0.7544, 0.7413], ["O", 0.5117, 0.3881, 0.3254], ["O", 0.3811, 0.1599, 0.2604], ["O", 0.754, 0.7029, 0.4905], ["O", 0.325, 0.9138, 0.8011], ["Zr", 0.0609, 0.0796, 0.5402], ["Ge", 0.3384, 0.4374, 0.6589], ["O", 0.4208, 0.6718, 0.7725], ["Ge", 0.2516, 0.6619, 0.6827], ["O", 0.9787, 0.301, 0.7524], ["Ge", 0.7039, 0.6955, 0.3769], ["Ge", 0.0005, 0.1645, 0.7628], ["O", 0.2333, 0.2825, 0.2862], ["O", 0.4983, 0.2108, 0.787], ["Ge", 0.6185, 0.3839, 0.3711], ["Ge", 0.3659, 0.4447, 0.5372], ["O", 0.5899, 0.8896, 0.6876], ["Ge", 0.8565, 0.5308, 0.2923], ["O", 0.1528, 0.6628, 0.4442], ["O", 0.4968, 0.4561, 0.5002], ["O", 0.5891, 0.7434, 0.3968], ["O", 0.1892, 0.4779, 0.2488], ["O", 0.2936, 0.1526, 0.3623], ["Ge", 0.6456, 0.2709, 0.5214], ["O", 0.9361, 0.4501, 0.266], ["Ge", 0.3553, 0.2489, 0.3078], ["Ge", 0.3924, 0.6079, 0.8348], ["O", 0.1517, 0.5708, 0.7329], ["Zr", 0.4518, 0.9161, 0.8539], ["O", 0.5804, 0.8774, 0.3093], ["O", 0.7808, 0.4447, 0.3487], ["O", 0.7244, 0.4961, 0.2509], ["Ge", 0.2409, 0.8916, 0.746], ["O", 0.835, 0.0461, 0.7795], ["O", 0.7593, 0.2113, 0.5198], ["Ge", 0.0472, 0.8654, 0.2785], ["O", 0.3104, 0.2537, 0.8789], ["O", 0.7523, 0.7625, 0.6369], ["O", 0.7075, 0.1617, 0.7235], ["O", 0.8988, 0.0477, 0.8901], ["O", 0.4722, 0.9827, 0.2366], ["O", 0.4724, 0.0927, 0.8816], ["O", 0.0586, 0.9068, 0.6641], ["O", 0.2437, 0.4519, 0.8429], ["O", 0.4706, 0.4997, 0.2408], ["Ge", 0.5732, 0.2306, 0.8442], ["O", 0.2071, 0.8802, 0.2839], ["Ge", 0.9247, 0.3122, 0.5401], ["O", 0.5446, 0.238, 0.4071], ["O", 0.6814, 0.6724, 0.3139], ["Ge", 0.3921, 0.0889, 0.3878], ["Ge", 0.5633, 0.809, 0.7459], ["O", 0.218, 0.3075, 0.5061], ["Ge", 0.6389, 0.5298, 0.8365], ["O", 0.6227, 0.9501, 0.8849], ["Ge", 0.0611, 0.4263, 0.2941], ["O", 0.9457, 0.705, 0.306], ["O", 0.0977, 0.5386, 0.3442], ["O", 0.31, 0.5573, 0.5176], ["O", 0.3786, 0.0738, 0.6027], ["Ge", 0.4839, 0.7479, 0.3506], ["O", 0.6204, 0.3203, 0.5794], ["O", 0.6294, 0.1004, 0.6214], ["O", 0.0124, 0.3683, 0.4835], ["O", 0.3471, 0.3523, 0.7747], ["O", 0.3557, 0.7618, 0.3795], ["Ge", 0.0269, 0.2104, 0.6401], ["O", 0.2852, 0.9599, 0.4258], ["Zr", 0.8802, 0.6469, 0.7717], ["Ge", 0.1837, 0.4324, 0.4785], ["O", 0.638, 0.4906, 0.773], ["Ge", 0.3631, 0.5624, 0.2583], ["O", 0.2258, 0.0785, 0.5232], ["O", 0.3693, 0.7199, 0.8706], ["O", 0.3682, 0.6077, 0.6695], ["O", 0.8155, 0.6348, 0.7023], ["O", 0.0271, 0.7906, 0.4739], ["O", 0.8058, 0.6628, 0.8377], ["Zr", 0.4821, 0.3249, 0.7356], ["O", 0.2816, 0.868, 0.5214], ["Ge", 0.2092, 0.6086, 0.3938], ["O", 0.6232, 0.3895, 0.8707], ["Ge", 0.5432, 0.1918, 0.6249], ["O", 0.0933, 0.1706, 0.8143], ["O", 0.2716, 0.0522, 0.7207], ["Ge", 0.3744, 0.0102, 0.279], ["Ge", 0.6597, 0.5322, 0.4792], ["O", 0.7354, 0.7237, 0.2132], ["H", 0.7711, 0.0125, 0.221], ["H", 0.914, 0.8124, 0.2096], ["H", 0.7107, 0.7947, 0.2104], ["H", 1.0, 0.0475, 0.2072], ["H", 0.8352, 0.959, 0.8778], ["H", 0.9694, 0.0867, 0.8654], ["H", 0.7106, 0.0287, 0.8901], ["H", 0.2792, 0.1579, 0.8784]]}, "definitions": "The barrier for holes is the channel's valence edge less the insulator's, and that for electrons is the insulator's conduction edge less the channel's. By our own rule, the glass's valence edge passes over one filled level for every 20 anions, which in oxides usually puts it 0.2 to 0.7 eV under the highest, and with nitrogen can put it further. Its conduction edge passes over up to as many empty levels that are spread over fewer than ten atoms.", "run_times": ["r²SCAN and HSE06 on the channel in our DFT code, 2 runs (3 to 12 atoms): 24 to 45 s each on 16 vCPUs (AMD EPYC, Intel Xeon).", "melt, quench and vibrations of the glass with PET-MAD, 6 runs (114 atoms): 2,086 to 2,244 s each on 4 vCPUs (AMD EPYC).", "r²SCAN relaxation of the glass in our DFT code, 6 runs (114 atoms): 181 to 609 s each on 16 vCPUs (AMD EPYC, Intel Xeon).", "levels of the glass in our DFT code, once with HSE06 and twice with dielectric-dependent PBE0, 6 runs (114 atoms): 412 to 1,887 s each on 16 vCPUs (AMD EPYC, Intel Xeon).", "melt and quench of the film with PET-MAD, 16 runs (144 atoms): 1,118 to 3,330 s each on 4 vCPUs (AMD EPYC, Intel Xeon).", "relaxation of the sheet on the film with PET-MAD and D3, 16 runs (180 atoms): 287 to 1,591 s each on 4 vCPUs (AMD EPYC, Intel Xeon).", "r²SCAN+rVV10 relaxation of the stack in our DFT code, 16 runs (180 atoms): 99 to 253 s each on 16 vCPUs (AMD EPYC, Intel Xeon)."]}